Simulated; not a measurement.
{"formula": "Zr3Ni2PdAl3", "space_group": "P-62m", "property": "surface energy and work function", "of": {"face": "(1 0 -1 0)", "terminations": ["Al, with Ni at 0.44 Å beneath it as cut", "ZrPdAl, with Al at 1.57 Å beneath it as cut"]}, "method": {"name": "r²SCAN on a slab", "program": "dft", "known_error": "In our r²SCAN tests, work functions were 0.2 eV too low on average and up to 0.7 (37 faces of 16 crystals), and five elements' mean surface energies within 21% of measurement; compounds' are untested."}, "notes": ["The slab has no spin, so any moment that Ni would take up at the face is left out.", "The surface stress is rough: in our test on one face of a metal, it went from 0.8 to 1.9 N/m with the mesh and the thickness.", "The cut breaks 16.2 Zr–Al (3.08 Å), 8.1 Pd–Al (2.53 Å), 8.1 Zr–Ni (2.74 Å), 8.1 Zr–Zr (3.64 Å), 4.1 Ni–Al (2.61 Å) and 4.1 Zr–Pd (2.88 Å) bonds per nm², for the two new faces together.", "The slab's two sides differ, so its energy and stress are their means, and any pair of numbers is in the order of the terminations.", "The slab is bare and stoichiometric. A learned potential (PET-OMat) chose its cut and starting positions, from which r²SCAN relaxed it, with its middle held. A reconstruction may have been missed, and no other thickness was tried."], "structure": {"cell": {"a": 6.969, "c": 3.534}, "sites": [["Zr", "3f", 0.4134, 0, 0], ["Ni", "2d", "1/3", "2/3", 0.5], ["Pd", "1a", 0, 0, 0], ["Al", "3g", 0.7393, 0, 0.5]], "relaxed_in": "r²SCAN", "starting_structure": "a calculated one from the Open Quantum Materials Database", "slab": {"atoms": 27, "thickness_A": 18.1, "surface_cell": {"a": 3.53, "b": 6.97, "gamma": 90.0}}}, "values": {"mean_surface_energy_J_per_m2": 2.04, "work_function_eV": [4.56, 4.41], "mean_tensile_surface_stress_averaged_over_directions_N_per_m": 2.0, "outer_atoms_move_out_from_slab_middle_A": [{"Al": 0.01}, {"Zr": -0.22, "Pd": 0.01, "Al": 0.03}]}, "ground_state": {"method": "r²SCAN", "program": "dft", "energy_above_hull_meV_per_atom": 15, "magnetic_order": "none"}, "notes_on_the_results": {"notes": ["Another cut of this face gives 2.13 J/m², as the mean of its two sides."]}, "run_times": {"this_property": ["The learned potential PET-OMat, first guess at the structure, which DFT may not use (9 atoms): 10 s on 4 vCPUs (AMD EPYC).", "The learned potential PET-OMat, screening and relaxations of candidate slabs, 3 runs (at most 112 atoms): from 19 s (1 face) to 2.1 min (10 faces) on 16 vCPUs, summing to 3.5 min.", "r²SCAN relaxation in a fixed cell, 4 runs (cell with vacuum): from 18 s (27 atoms, 36 k-points, 5 steps) to 1.7 min (45 atoms, 25 k-points, 7 steps) on 16 vCPUs, summing to 4.8 min.", "r²SCAN single point, 5 runs: from 26 s (27 atoms, 64 k-points, cell with vacuum) to 2.9 min (54 atoms, 64 k-points, cell with vacuum) on 16 vCPUs, summing to 6.0 min.", "r²SCAN single point, 3 runs (9 atoms): from 27 s (1,216 k-points) to 1.7 min (1,408 k-points) on 4 vCPUs (Intel Xeon), summing to 3.8 min.", "Together these used 4.1 vCPU-hours.", "These runs were for 4 cuts of its faces together."]}}